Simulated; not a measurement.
{"formula": "Ba2Ag3In", "space_group": "Cm", "property": "optical response and colour of a metal", "method": {"name": "r²SCAN", "program": "dft", "known_error": "In our tests on 21 metals, its reflectance near 633 nm missed the measured one by 4 percentage points in the median, but by 19 to 28 in copper, TiN and AuAl₂, and in an earlier test by 38 in VN."}, "notes": ["The spectrum is that of independent particles, without local fields or spin–orbit coupling. The free electrons' damping isn't calculated, but taken as 0.1 eV. The transitions between bands are smeared by 0.1 eV, and their lifetimes, which would smooth peaks and dips, are left out.", "A reflectance is a flat surface's at normal incidence, and the colour is that of its mirror reflection in daylight. They and ε are means over polarisations. The film is free-standing and has that mean ε, and the sunlight is AM1.5G. The sphere is far smaller than the wavelength, and a value for a range is a mean over photon energy.", "r²SCAN puts the filled d bands of Ag too high, so any transitions from them begin too low, in a true metal by some tenths of an eV.", "The lowest plasmon is taken as the first energy at which ε₁ rises through zero with an ε₂ under 2, or under 5 if that zero is sharp. The strongest peak of energy loss can lie far higher."], "values": {"unscreened_plasma_energy_of_free_electrons_eV": 2.39, "least_unscreened_plasma_energy_over_polarisations_eV": 1.9, "polarisation_of_plasmon_and_onset": "in the direction in which the crystal conducts best", "lowest_plasmon_eV": 7.94, "interband_onset_eV": null, "reflectance_percent": {"450 nm": 50, "550 nm": 58, "633 nm": 60, "650 nm": 59}, "permittivity_at_633_nm": {"ε1": -6.8, "ε2": 15}, "interband_ε2": {"0.5 eV": 64, "0.75 eV": 52, "1 eV": 38, "1.25 eV": 27, "1.5 eV": 20, "2 eV": 14, "3 eV": 6.5, "5 eV": 4.5}, "plasmonic_quality_−ε1/ε2_at_633_nm": 0.46, "colour_CIELAB": {"L*": 81, "a*": -1, "b*": 7, "C*": 7}, "sunlight_absorbed_by_an_opaque_piece_percent": 40, "daylight_through_a_10_nm_film_percent": 35, "width_of_hyperbolic_range_eV": 0.0, "absorption_of_a_small_sphere_in_water_um2_per_um3": {"400 to 700 nm": 29, "700 to 1350 nm": 6.1}, "mean_interband_ε2_from_800_to_2500_nm": 39}, "structure": {"cell": {"a": 11.461, "b": 5.07, "c": 8.25, "beta": 132.95}, "sites": [["Ba", "2a", 0, 0, 0], ["Ba", "2a", 0.1049, 0, 0.6018], ["Ag", "2a", 0.388, 0, 0.1962], ["Ag", "2a", 0.3904, 0, 0.5775], ["Ag", "2a", 0.7109, 0, 0.0289], ["In", "2a", 0.723, 0, 0.4015]], "relaxed_in": "r²SCAN", "starting_structure": "a calculated one from the Alexandria database"}, "ground_state": {"method": "r²SCAN", "program": "dft", "energy_above_hull_meV_per_atom": 52, "magnetic_order": "none"}, "notes_on_the_results": {"notes": ["The free electrons' plasma energy is 2.39 eV (2.9 along b, 2.3 nearly perpendicular to the bc plane and 1.9 at 9° from c). The plasmon is given for light polarised in the direction in which the crystal conducts best. That polarisation's ε₁ first rises through zero at 0.61 eV, but with an ε₂ of 54 that is too damped to count as a plasmon. The lowest zero that is sharp, or has little loss, is the plasmon at 7.94 eV.", "For light polarised in the direction in which the crystal conducts best, the ε₂ of the transitions between bands is already over 1 at 0.3 eV, the lowest energy that is looked at, so no onset is given. A clear window, in which it stays under 1 just above the plasmon, is looked for only where the plasmon lies under 5 eV.", "At 633 nm, depending on the polarisation, the reflectance runs from 57 to 64%, a contrast of 7 points.", "The absorption of a small sphere of it in water has no strong, clear peak between 0.5 and 5 eV, but rises to 85 μm² per μm³ by 5 eV. The sphere's plasmon needs ε₁ near −3.5 and a small ε₂.", "From 0.3 eV, the lowest energy that is looked at, to 0.73 eV, ε₁ is negative for one polarisation and positive for another, and that is the widest of several such stretches. But to count as hyperbolic it has to be larger in size than ε₂ in both, and no such range is 0.05 eV wide. Within that stretch it comes nearest at 0.32 eV, where ε is −33 + 119i along b and 28 + 101i at 12° from c."]}, "run_times": {"this_property": ["r²SCAN single point with independent-particle optics (6 atoms, 360 k-points, 104 bands, k·p interpolation between the k-points): 2.9 min on 4 vCPUs (AMD EPYC)."]}}